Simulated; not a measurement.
{"formula": "KH2PO4", "space_group": "Fdd2", "property": "large polarons", "method": {"name": "r²SCAN, by Fröhlich's model and Feynman's solution of it, from the band masses, the Born charges and the vibrations at Γ", "program": "dft", "known_error": "In our tests on six simple semiconductors and halides, the electrons' coupling lay within 20% of the value that follows from measurements in five (listed by Devreese, arXiv:cond-mat/0004497) and was half of it in CuCl (whose measured phonon we took from memory), and holes, edges of d or f bands and compounds of Pb, Bi or Po weren't tested."}, "notes": ["Masses are in electron masses, at the polar phonons' energy from each band edge, and α is the Fröhlich coupling. The model leaves out short-range forces, which can trap a carrier whatever its α.", "Here k is in the reciprocal vectors of the cell that is given.", "The remaining notes are on the crystal's structure and ground state.", "The gap in r²SCAN is typically 20 to 30% too narrow, by our tests."], "structure": {"cell": {"a": 10.597, "b": 10.522, "c": 6.948}, "sites": [["K", "8a", 0, 0, 0], ["H", "16b", 0.0351, 0.184, 0.6171], ["P", "8a", 0, 0, 0.4805], ["O", "16b", 0.034, 0.3851, 0.1184], ["O", "16b", 0.1161, 0.0343, 0.3652]], "relaxed_in": "r²SCAN", "starting_structure": "a measured one from the Crystallography Open Database"}, "values": {"electron_frohlich_coupling": 3.17, "electron_polaron_binding_meV": 222, "electron_polaron_mass_m_e": 1.0, "hole_frohlich_coupling": null, "hole_polaron_binding_meV": null, "hole_polaron_mass_m_e": null, "mean_longitudinal_polar_phonon_meV": 67}, "ground_state": {"method": "r²SCAN", "program": "dft", "energy_above_hull_meV_per_atom": 0, "magnetic_order": "none"}, "notes_on_the_results": {"notes": ["ε∞ is 2.24 and ε₀ is 5.94, and 1/ε∞ − 1/ε₀, as a mean over directions, is 0.276. The longitudinal polar modes that screen most lie between 20 and 321 meV. One mean stands for them only roughly.", "Electrons, at Γ: the conductivity mass is 0.52, and α uses ⟨√m⟩² = 0.52. Summed over the polar modes, α is 3.17, and with a mean phonon of 67 meV the length √(ħ/2mω) is 10.5 Å. The polaron is bound by 222 meV, and its mass is 1.0.", "Holes, at a point near k = (0, 0.87, 0): the conductivity mass is 13, and α uses ⟨√m⟩² = 13, over 2 bands. Summed over the polar modes, α is 15.55, and with a mean phonon of 68 meV the length √(ħ/2mω) is 2.1 Å. The polaron is bound by 1940 meV, and its mass is 34000. With the band's anisotropy, the coupling is taken to add to the polaron's mass as α = 19.54 would in a round band. The bands' mixing, which is left out, would make the polaron heavier. By direction and band, the masses run from about 3.8 to 120 or more, so one mass stands for them only roughly. The polaron's binding and mass are unsure, since so strongly coupled a carrier may well trap itself and hop, which a large polaron's model doesn't describe. None of these numbers for the holes counts as a value, since in r²SCAN another valley at Γ, or a flat stretch of the band, lies within 0.05 eV of their edge, and the model leaves that out."]}, "run_times": {"this_property": ["r²SCAN DFPT Γ-point phonons, permittivity and Born charges with their ground state (16 atoms, 45 k-points, further k-points of its own for the field's response): 27 s on 16 vCPUs (AMD EPYC).", "r²SCAN single point with band energies, 3 runs (16 atoms, 45 k-points): from 7 s (bands at 4 k-points) to 17 s (bands at 56 k-points) on 4 vCPUs (AMD EPYC), summing to 32 s.", "r²SCAN single point with band energies (16 atoms, 45 k-points, bands at 98 k-points): 11 s on 16 vCPUs (AMD EPYC).", "Together these used 12 vCPU-minutes."]}}